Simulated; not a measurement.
{"formula": "NaAlMo2O8", "space_group": "P-3m1", "property": "Bader charges", "method": {"name": "r²SCAN, with Bader's analysis of the density", "program": "our DFT code", "known_error": "In our tests on over 100 crystals, our DFT code's and VASP's mean charges of an element differed by 0.01 e in the median, and by about 0.3 e at most, in perchlorates, where our DFT code's match a calculation with all the electrons."}, "notes": ["Sites are numbered by element in the order of the structure's list, and are given only where an element's atoms differ by 0.05 e or more.", "A Bader charge is not an oxidation state: in a salt it's usually smaller, and in an alloy it also counts how the atoms share the space.", "Our own script averages the atoms' charges, and gives any maximum of the density on a bond between two like atoms of a non-metal or metalloid to those atoms.", "The remaining notes are on the crystal's structure and ground state.", "In a wide-gap oxide of Ti, V, Nb, Ta, Mo or W, the gap in r²SCAN is typically 0 to 15% below the measured edge of absorption, by our tests."], "caution": "The crystal's structure or ground state is in some doubt; see the notes after the results.", "values": {"mean_charges_e": {"Na": 0.91, "Al": 2.62, "Mo": 2.77, "O": -1.13}, "charges_of_unlike_sites_e": {"O1": -0.95, "O2": -1.19}, "mean_basin_volumes_Å3": {"Na": 8.9, "Al": 3.2, "Mo": 10.9, "O": 16.5}}, "structure": {"cell": {"a": 5.547, "c": 6.258}, "sites": [["Na", "1a", 0, 0, 0], ["Al", "1b", 0, 0, 0.5], ["Mo", "2d", "1/3", "2/3", 0.2324], ["O", "2d", "1/3", "2/3", 0.958], ["O", "6i", 0.1571, 0.8429, 0.3197]], "relaxed_in": "r²SCAN", "starting_structure": "a calculated one from the Alexandria database"}, "ground_state": {"method": "r²SCAN", "program": "our DFT code", "energy_above_hull_meV_per_atom": 8, "magnetic_order": "none"}, "notes_on_the_results": {"notes": ["The remaining notes are on the crystal's structure and ground state.", "The crystal lies 8 meV per atom above another structure of this formula, a measured one (COD 2201756) in space group C2/c."]}, "run_times": {"this_property": ["Our DFT code, r²SCAN single point with Bader charges (12 atoms, 288 k-points): 15 s on 4 vCPUs (Intel Xeon)."]}}